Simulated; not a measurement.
{"formula": "CrB2", "space_group": "P6/mmm", "property": "sound speeds, the Debye temperature, and rough estimates of the thermal conductivity", "method": {"name": "Christoffel's equation for sound, starting from the crystal as relaxed in r²SCAN", "program": "VASP 6.6.1", "run_in": "r²SCAN", "by_quantity": ["Debye temperature, longitudinal speed of sound, transverse speed of sound: r²SCAN, from the elastic constants"], "in_general": "The elastic constants, from strained cells in the ground state's own method, give the speeds and the Debye temperature. Cahill's model gives the conductivity of a glass, and Slack's formula a rough one for the crystal, with no scattering calculated and the anharmonicity guessed from Poisson's ratio. In our test on 51 measured crystals, with r²SCAN's elastic constants, Slack's was typically off by a factor of 2.6, either way. The ground state's own program gives the stresses. Our own scripts fit the elastic constants to them, and apply the published formulas."}, "values": {"longitudinal_sound_speed_of_a_polycrystal_in_km/s": 9.69, "shear_sound_speed_of_a_polycrystal_in_km/s": 6.15, "Debye_mean_of_the_sound_speeds_in_km/s": 6.69, "highest_sound_speed_in_any_direction_in_km/s": 10.88, "lowest_sound_speed_in_any_direction_in_km/s": 5.29, "acoustic_impedance_of_a_polycrystal_in_MRayl": 50.4, "Debye_temperature_from_the_elastic_constants_in_K": 1003, "least_lattice_thermal_conductivity_at_300_K_by_Cahill's_model_in_W/(m_K)": 1.86, "lattice_thermal_conductivity_at_300_K_by_Slack's_formula_in_W/(m_K)": null}, "structure": {"cell": {"a": 2.964, "c": 3.086}, "sites": [["Cr", "1a", 0, 0, 0], ["B", "2d", "1/3", "2/3", 0.5]], "relaxed_in": "r²SCAN", "starting_structure": "a measured one from the Crystallography Open Database"}, "notes_on_the_results": {"notes": ["Sound, from the elastic constants by VASP's r²SCAN: in a polycrystal 9.69 km/s lengthwise and 6.15 in shear, from a bulk modulus of 226 GPa, a shear modulus of 197 GPa and a density of 5.20 g/cm³. Its acoustic impedance is 50.4 MRayl.", "The three waves' speeds in km/s are 10.88, 7.11 and 5.29 along a; 8.77, 5.29 and 5.29 along c. Over all directions they range from 5.29 to 10.88.", "Debye temperature: 1003 K, from a mean speed of 6.69 km/s, which is over the single crystal's directions and weights the slowest waves most.", "Cahill's model gives 1.86 W/(m K) at 300 K for the conductivity that its lattice would have as a glass, which is roughly the least that it could have.", "In r²SCAN it is a metal, whose electrons carry and scatter heat, so Slack's estimate is left out."]}, "run_times": {"this_calculation": ["The learned potential PET-OMat, finite-difference Hessian to precondition DFT's relaxation, 7 runs (6 atoms): 9 to 10 s each on 4 vCPUs (AMD EPYC), summing to 68 s.", "VASP, r²SCAN relaxation in a fixed cell for the elastic constants, 7 runs (6 atoms, 6,578 k-points, spin-polarised): from 7.1 min (1 step) to 33 min (3 steps) on 32 vCPUs, summing to 3.2 h.", "Together these used 102 vCPU-hours."]}}